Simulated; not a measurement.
{"formula": "MnPt5Cu2", "space_group": "I4/mmm", "property": "electric field gradients and quadrupole couplings", "method": {"name": "r²SCAN", "program": "dft", "known_error": "These runs use the DFT code's usual PAW data, as the ground state did."}, "notes": ["The gradients are for atoms at rest. Vzz is the tensor's principal value of largest size. A coupling is the size of eQVzz/h, for the isotope's tabulated quadrupole moment Q (Stone, IAEA, INDC(NDS)-0833, 2021). A site's number counts its element's sites in the structure's order.", "Spin–orbit coupling is left out, which can move the gradients at and beside Pt. In our tests it moved some heavy elements' by next to nothing, and Bi's in Bi₂Se₃ by over half.", "The gradients are those of the magnetic state, whose order, uneven filling of the orbitals or slight distortion can give a site a gradient or an asymmetry that the structure's symmetry forbids. Where it makes a site's atoms differ, the largest is given. An NQR line leaves out the hyperfine field of that order, which would split it.", "The remaining notes are on the crystal's structure and ground state.", "r²SCAN can give a metal moments that are too large, or that the real one lacks, and can choose the wrong order."], "caution": "Some of these results are doubtful; see the notes after them.", "values": {"sites": {"Mn": {"Vzz_1e21_V_per_m2": -0.51, "asymmetry": 0.0, "isotope": "55Mn", "quadrupole_coupling_size_MHz": 4.03, "highest_NQR_line_MHz": 1.21}, "Pt1": {"Vzz_1e21_V_per_m2": -3.78, "asymmetry": 0.0, "Vzz_axis": "along c"}, "Pt2": {"Vzz_1e21_V_per_m2": 5.19, "asymmetry": 0.33, "Vzz_axis": "along c"}, "Cu": {"Vzz_1e21_V_per_m2": -0.46, "asymmetry": 0.0, "isotope": "63Cu", "quadrupole_coupling_size_MHz": 2.47, "highest_NQR_line_MHz": 1.24}}}, "structure": {"cell": {"a": 3.915, "c": 14.855}, "sites": [["Mn", "2a", 0, 0, 0], ["Pt", "2b", 0, 0, 0.5], ["Pt", "8g", 0, 0.5, 0.1306], ["Cu", "4e", 0, 0, 0.2506]], "relaxed_in": "r²SCAN", "starting_structure": "a calculated one from the Alexandria database"}, "ground_state": {"method": "r²SCAN", "program": "dft", "energy_above_hull_meV_per_atom": 20, "magnetic_order": "ferromagnetic"}, "notes_on_the_results": {"notes": ["By Löwdin's projections in the DFT code, Pt1's d orbitals hold 8.98 electrons, and dxy + dx²−y² − (dxz + dyz)/2 − dz² is +0.11, with z along the axis of Vzz; Pt2's d orbitals hold 9.09 electrons, and dxy + dx²−y² − (dxz + dyz)/2 − dz² is −0.08, with z along the axis of Vzz. These counts move charge from anions to cations, so they compare only between sites with like neighbours, and to about 0.03 electron. A positive imbalance makes Vzz more positive, but uneven p orbitals, which aren't counted, often outweigh it.", "The gradient at Pt1 and Pt2 is what is left of large parts that cancel.", "At Mn and Cu, a coarser mesh of k-points may change the gradient by up to a quarter, or by 0.04 × 10²¹ V/m² where it is small.", "We haven't compared a gradient at Pt1 and Pt2 with measurement, so the known error doesn't cover it."]}, "run_times": {"this_property": ["r²SCAN single point with electric field gradients (8 atoms, 3,888 k-points, spin-polarised): 52 s on 16 vCPUs (Intel Xeon).", "r²SCAN single point with electric field gradients on a coarser k-mesh as a check (8 atoms, 1,728 k-points, spin-polarised): 77 s on 4 vCPUs (Intel Xeon).", "r²SCAN single point (8 atoms, 784 k-points, spin-polarised): 2.4 min on 4 vCPUs (Intel Xeon).", "Together these used 29 vCPU-minutes."]}}